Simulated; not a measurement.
{"formula": "Si2Se3S", "space_group": "Cm", "property": "point defect", "of": {"defect": "Se vacancy", "site": ["Se", "2a", 0.1249, 0, 0.3472]}, "method": {"name": "DD-RSH-CAM supercell at one k-point, with the atoms held where r²SCAN+rVV10 left them after a search in PBEsol, and corrected for its size", "program": "VASP 6.6.1, with our DFT code for the band gap and the permittivities, and pydefect 0.10.1 for the correction", "known_error": "Seven anion vacancies' levels were 0.2 eV from measured ones on average."}, "notes": ["Charges from +2 to −2 were calculated, in a supercell of 48 atoms whose images lie 11.5 Å apart. There, at one mean-value k-point, away from Γ, VASP relaxed 14 defect structures with PBEsol, and then, with r²SCAN+rVV10, the best at each charge that the defect held. A relaxation stops, often at its first step in the second functional, once it is predicted to gain under 4 meV more in the first or 8 meV in the second, and that gain is counted. One that runs out of steps may have up to 50 meV left. The size correction (after Kumagai and Oba) uses a static permittivity of 4.0 to 8.8 by axis. Of three sites it is on the one that is lowest at a charge of +2, by 0.07 and 0.20 eV in PBEsol. Its other charges were started only there, and on another site its levels may differ.", "The remaining notes are on the crystal's structure and ground state.", "The gap in r²SCAN+rVV10 is typically 20 to 30% too narrow, by our tests."], "structure": {"cell": {"a": 11.293, "b": 5.759, "c": 5.856, "beta": 121.02}, "sites": [["Si", "4b", 0, 0.2467, 0], ["Se", "2a", 0.1249, 0, 0.3472], ["Se", "2a", 0.3727, 0, 0.0863], ["Se", "2a", 0.6225, 0, 0.9012], ["S", "2a", 0.8865, 0, 0.6876]], "relaxed_in": "r²SCAN+rVV10", "starting_structure": "a calculated one from the Open Quantum Materials Database"}, "values": {"host_band_gap_eV": 3.66, "stable_charges": [0, -1], "transition_levels": [{"charges": "0/-1", "above_valence_band_eV": 3.41, "below_conduction_band_eV": 0.26}]}, "ground_state": {"method": "r²SCAN+rVV10", "program": "our DFT code", "energy_above_hull_meV_per_atom": 17, "magnetic_order": "none"}, "notes_on_the_results": {"notes": ["VASP then ran DD-RSH-CAM on three of the defect's structures and on the perfect cell, with the atoms held. Those are the states that were stable in r²SCAN or might become so, and the hybrid hasn't tested any other charge. The valence-band top is the perfect cell's highest level, moved by r²SCAN's step from its k-point to the true top, and the gap of 3.7 eV is DD-RSH-CAM's by our DFT code. DD-RSH-CAM's share of exact exchange falls from 100% at short range to 22% at long range, which is the inverse of the crystal's electronic permittivity, and is half way between at 0.4 Å.", "As the Fermi level rises through the gap, the defect's charge goes from 0 to −1. (0/−1) lies 3.41 eV above the valence-band top and 0.26 eV below the conduction-band bottom. No positive state was found to be stable in the gap.", "Counting from the valence-band top, the study from r²SCAN+rVV10's energies, in HSE06's gap of 2.9 eV, has (0/−1) at 2.72 eV. That puts (0/−1) 0.17 eV below HSE06's conduction-band bottom.", "At a charge of 0, its 2 nearest Si (at first 2.28 Å away) move about 0.05 Å outwards. At a charge of −1, with one unpaired electron and 92% of the atoms' spin on two Si and four Se, its 2 nearest Si (at first 2.28 Å away) move about 0.15 Å inwards."]}, "run_times": {"this_property": ["Our DFT code, r²SCAN DFPT permittivity and Born charges with their ground state (6 atoms, 120 k-points, further k-points of its own for the field's response): 11 s on 16 vCPUs (AMD EPYC).", "Our DFT code, RPA@r²SCAN dielectric matrix at one q-point with its ground state (6 atoms, 4 k-points, 681 empty bands, 150 eV screening cutoff): 10 s on 16 vCPUs (AMD EPYC).", "Our DFT code, DD-RSH-CAM single point (6 atoms, 60 k-points): 57 s on 16 vCPUs (AMD EPYC).", "Our DFT code, DD-RSH-CAM's screened stand-in single point with band energies (6 atoms, 60 k-points, bands at 3 k-points): 72 s on 16 vCPUs (AMD EPYC).", "Our DFT code, r²SCAN single point, 2 runs (6 atoms): 9 s (60 k-points) and 13 s (245 k-points) on 4 vCPUs (AMD EPYC).", "Our DFT code, r²SCAN single point with band energies, 3 runs (6 atoms): from 8 s (60 k-points, bands at 15 k-points) to 16 s (60 k-points, bands at 118 k-points) on 4 vCPUs (AMD EPYC), summing to 36 s.", "Our DFT code, HSE06 single point with band energies (6 atoms, 60 k-points, bands at 3 k-points): 42 s on 16 vCPUs (AMD EPYC).", "Our DFT code, r²SCAN DFPT Γ-point phonons, permittivity and Born charges with their ground state (6 atoms, 120 k-points, further k-points of its own for the field's response): 22 s on 16 vCPUs (AMD EPYC).", "pydefect, finite-size charge corrections, 15 runs: 2 to 3 s each on 4 vCPUs (AMD EPYC), summing to 36 s.", "Its runs, timed or not, include those on the perfect crystal, and the semilocal search for the defect's structures."]}}